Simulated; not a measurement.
{"formula": "Cs2LiMnO4", "space_group": "Cmc2_1", "property": "electric field gradients and quadrupole couplings", "method": {"name": "r²SCAN+U (U = 1.7 eV on Mn)", "program": "dft", "known_error": "In our tests on 74 crystals, none a known magnet or with a U, 83 quadrupole couplings lay typically 10% from the measured ones, but small ones can be far off, and in four salts with nearly degenerate d orbitals Fe's Mössbauer splittings were mostly 1.6 to 3 times too large."}, "notes": ["The gradients are for atoms at rest. Vzz is the tensor's principal value of largest size. A coupling is the size of eQVzz/h, for the isotope's tabulated quadrupole moment Q (Stone, IAEA, INDC(NDS)-0833, 2021). A site's number counts its element's sites in the structure's order.", "The gradients are those of the magnetic state, whose order, uneven filling of the orbitals or slight distortion can give a site a gradient or an asymmetry that the structure's symmetry forbids. Where it makes a site's atoms differ, the largest is given. An NQR line leaves out the hyperfine field of that order, which would split it.", "The remaining notes are on the crystal's structure and ground state.", "In our tests on oxides, the gap in r²SCAN with a U missed measured ones by 0.5 eV on average, and was about as often too wide as too narrow.", "r²SCAN+U can choose the wrong magnetic order, or give one to a crystal that really has none."], "caution": "The crystal's structure or ground state is in some doubt; see the notes after the results.", "values": {"sites": {"Cs1": {"Vzz_1e21_V_per_m2": 6.14, "asymmetry": 0.23, "isotope": "133Cs", "quadrupole_coupling_size_MHz": 0.509, "highest_NQR_line_MHz": 0.109}, "Cs2": {"Vzz_1e21_V_per_m2": 6.75, "asymmetry": 0.04, "isotope": "133Cs", "quadrupole_coupling_size_MHz": 0.56, "highest_NQR_line_MHz": 0.12}, "Li": {"Vzz_1e21_V_per_m2": 0.114, "asymmetry": 0.23, "isotope": "7Li", "quadrupole_coupling_size_MHz": 0.11, "highest_NQR_line_MHz": 0.055}, "Mn": {"Vzz_1e21_V_per_m2": -0.8, "asymmetry": 0.17, "Vzz_axis": "at 56° to its shortest bond (to O)", "isotope": "55Mn", "quadrupole_coupling_size_MHz": 6.41, "highest_NQR_line_MHz": 1.91}, "O1": {"Vzz_1e21_V_per_m2": 8.38, "asymmetry": 0.08, "isotope": "17O", "quadrupole_coupling_size_MHz": 5.19, "highest_NQR_line_MHz": 1.55}, "O2": {"Vzz_1e21_V_per_m2": 8.21, "asymmetry": 0.09, "isotope": "17O", "quadrupole_coupling_size_MHz": 5.08, "highest_NQR_line_MHz": 1.52}, "O3": {"Vzz_1e21_V_per_m2": 6.74, "asymmetry": 0.07, "isotope": "17O", "quadrupole_coupling_size_MHz": 4.17, "highest_NQR_line_MHz": 1.25}}}, "structure": {"cell": {"a": 5.985, "b": 12.121, "c": 8.179}, "sites": [["Cs", "4a", 0, 0.0707, 0], ["Cs", "4a", 0, 0.3934, 0.1406], ["Li", "4a", 0, 0.2079, 0.4192], ["Mn", "4a", 0, 0.3017, 0.7005], ["O", "4a", 0, 0.1647, 0.6525], ["O", "4a", 0, 0.3611, 0.5121], ["O", "8b", 0.2339, 0.3366, 0.8036]], "relaxed_in": "r²SCAN+U (U = 1.7 eV on Mn)", "starting_structure": "a calculated one from the Materials Project"}, "ground_state": {"method": "r²SCAN+U", "program": "dft", "energy_above_hull_meV_per_atom": 0, "magnetic_order": "antiferromagnetic", "kind_of_order_is_decided_in_this_method": false}, "notes_on_the_results": {"notes": ["By Löwdin's projections, Mn's d orbitals hold 5.10 electrons, and dxy + dx²−y² − (dxz + dyz)/2 − dz² is +0.01, with z along the axis of Vzz. These counts move charge from anions to cations, so they compare only between sites with like neighbours, and to about 0.03 electron. A positive imbalance makes Vzz more positive, but uneven p orbitals, which aren't counted, often outweigh it.", "The remaining notes are on the crystal's structure and ground state.", "The magnetic order is undecided, since the lowest states are too close to rank with confidence.", "The gap depends on the order: in r²SCAN+U and on the same k-points, another state, with a net moment of 2.0 μB per formula unit, has a gap that is 0.06 eV narrower.", "The electrons with a U may settle in several states, and this is the lowest that a search found in this cell."]}, "run_times": {"this_property": ["r²SCAN+U single point with electric field gradients (16 atoms, 160 k-points, spin-polarised): 37 s on 16 vCPUs (AMD EPYC).", "r²SCAN+U single point (16 atoms, 160 k-points, spin-polarised): 55 s on 16 vCPUs (AMD EPYC).", "Together these used 25 vCPU-minutes."]}}